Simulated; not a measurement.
{"formula": "KYP2Se6", "space_group": "P2_12_12_1", "property": "electric field gradients and quadrupole couplings", "method": {"name": "r²SCAN+rVV10", "program": "dft", "known_error": "In our tests on 74 crystals, 83 quadrupole couplings of various elements lay typically 10% from the measured ones, and within 25% four times in five, though small ones can be far off."}, "notes": ["The gradients are for atoms at rest. Vzz is the tensor's principal value of largest size. A coupling is the size of eQVzz/h, for the isotope's tabulated quadrupole moment Q (Stone, IAEA, INDC(NDS)-0833, 2021). A site's number counts its element's sites in the structure's order.", "The remaining notes are on the crystal's structure and ground state.", "The gap in r²SCAN+rVV10 is typically 20 to 30% too narrow, by our tests."], "caution": "Some of these results are doubtful; see the notes after them.", "structure": {"cell": {"a": 6.743, "b": 7.414, "c": 21.551}, "sites": [["K", "4a", 0.1205, 0.02, 0.4959], ["Y", "4a", 0.2162, 0.1784, 0.2511], ["P", "4a", 0.176, 0.4467, 0.3906], ["P", "4a", 0.1913, 0.3284, 0.8354], ["Se", "4a", 0.0671, 0.8735, 0.3324], ["Se", "4a", 0.0782, 0.8647, 0.169], ["Se", "4a", 0.089, 0.7381, 0.6268], ["Se", "4a", 0.1087, 0.7674, 0.8819], ["Se", "4a", 0.1165, 0.5416, 0.4828], ["Se", "4a", 0.1297, 0.4509, 0.7433]], "relaxed_in": "r²SCAN+rVV10", "starting_structure": "a measured one from the Crystallography Open Database"}, "values": {"sites": {"K": {"Vzz_1e21_V_per_m2": -1.04, "asymmetry": 0.21, "Vzz_axis": "at 43° to its shortest bond (to Se)", "isotope": "39K", "quadrupole_coupling_size_MHz": 1.52, "highest_NQR_line_MHz": 0.765}, "Y": {"Vzz_1e21_V_per_m2": 2.33, "asymmetry": 0.56}, "P1": {"Vzz_1e21_V_per_m2": 1.89, "asymmetry": 0.96}, "P2": {"Vzz_1e21_V_per_m2": -1.78, "asymmetry": 0.78}, "Se1": {"Vzz_1e21_V_per_m2": 42.5, "asymmetry": 0.15}, "Se2": {"Vzz_1e21_V_per_m2": 41.7, "asymmetry": 0.05}, "Se3": {"Vzz_1e21_V_per_m2": 45.9, "asymmetry": 0.22}, "Se4": {"Vzz_1e21_V_per_m2": 44.7, "asymmetry": 0.19}, "Se5": {"Vzz_1e21_V_per_m2": 47.6, "asymmetry": 0.09}, "Se6": {"Vzz_1e21_V_per_m2": 43.5, "asymmetry": 0.23}}}, "ground_state": {"method": "r²SCAN+rVV10", "program": "dft", "energy_above_hull_meV_per_atom": 0, "magnetic_order": "none"}, "notes_on_the_results": {"notes": ["Where the asymmetry is near 1, Vzz's sign and axis say little."]}, "run_times": {"this_property": ["r²SCAN+rVV10 single point with electric field gradients (40 atoms, 40 k-points): 58 s on 16 vCPUs (AMD EPYC)."]}}